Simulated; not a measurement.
{"formula": "CaMg(AsO4)F", "space_group": "C2/c", "property": "point defect", "of": {"defect": "La on Ca's site"}, "method": {"name": "HSE06 supercell at one k-point, with the atoms held where r²SCAN left them after a search in PBEsol, and corrected for its size", "program": "VASP 6.6.1, with our DFT code for the band gap and the permittivities, and pydefect 0.10.1 for the correction", "known_error": "Twenty donors' levels were 0.13 eV from measured ones on average, but the eight deeper than 0.1 eV were 0.3 off and the worst 1.2."}, "notes": ["Charges from +1 to −1 were calculated, in a supercell of 80 atoms whose images lie 10.0 Å apart. There, at one mean-value k-point, away from Γ, VASP relaxed nine defect structures with PBEsol, and then, with r²SCAN, the best at each charge that the defect held. A relaxation stops, often at its first step in the second functional, once it is predicted to gain under 4 meV more in the first or 8 meV in the second, and that gain is counted. One that runs out of steps may have up to 50 meV left. The size correction (after Kumagai and Oba) uses a static permittivity of 7.9 to 15.1 by axis.", "Where La has a partly filled d or f shell, its levels are less sure, since its structures and spins are r²SCAN's, and a hybrid too can misplace such a shell.", "This La has its usual valence at a charge of +1, so at −1 the last electrons may be trapped on the host's atoms beside it. Only the nearest neighbours are listed, so longer bonds may be left out.", "The remaining notes are on the crystal's structure and ground state.", "The gap in r²SCAN is typically 20 to 30% too narrow, by our tests."], "caution": "Some of these results are doubtful; see the notes after them.", "values": {"host_band_gap_eV": 6.32, "stable_charges": [1, -1], "transition_levels": [{"charges": "+1/-1", "above_valence_band_eV": 5.24, "below_conduction_band_eV": 1.08}]}, "structure": {"cell": {"a": 6.698, "b": 8.944, "c": 7.066, "beta": 113.42}, "sites": [["Ca", "4e", 0, 0.3322, 0.25], ["Mg", "4a", 0, 0, 0], ["As", "4e", 0, 0.6787, 0.25], ["O", "8f", 0.1133, 0.2151, 0.6203], ["O", "8f", 0.179, 0.438, 0.9231], ["F", "4e", 0, 0.0818, 0.25]], "relaxed_in": "r²SCAN", "starting_structure": "a measured one from the Crystallography Open Database"}, "ground_state": {"method": "r²SCAN", "program": "our DFT code", "energy_above_hull_meV_per_atom": 0, "magnetic_order": "none"}, "notes_on_the_results": {"notes": ["VASP then ran HSE06 on three of the defect's structures and on the perfect cell, with the atoms held. Those are the states that were stable in r²SCAN or might become so, and the hybrid hasn't tested any other charge. The valence-band top is the perfect cell's highest level, moved by r²SCAN's step from its k-point to the true top, and the gap of 6.3 eV is HSE06's by our DFT code.", "As the Fermi level rises through the gap, the defect's charge goes from +1 to −1. (+1/−1) lies 5.24 eV above the valence-band top and 1.08 eV below the conduction-band bottom. It takes more than one electron at once (negative U), and there the charge 0 lies 0.47 eV higher.", "Counting from the valence-band top, the study from r²SCAN's energies, in the same gap, has (+1/0) at 4.76 eV; (0/−1) unsettled at 5.51 eV. That study's energy at a charge of 0 isn't plain r²SCAN's, whose self-interaction tends to spread a carrier. The trapped electron's energy is taken from its orbital, as calculated in the same structure without that carrier. Not all of that study's levels are settled.", "At a charge of +1, it has 1 F at 2.36 Å and 6 O at 2.46 to 2.63 Å, where Ca had 1 F at 2.24 Å and 6 O at 2.42 to 2.63 Å. At a charge of −1, it has 5 O at 2.14 to 2.69 Å and 1 F at 2.44 Å, where Ca had 1 F at 2.24 Å and 6 O at 2.42 to 2.63 Å (of which 1 O is now 2.91 Å away), and one O atom has moved 0.9 Å off its site.", "With self-interaction taken out, the study in r²SCAN traps an electron 1.56 eV from the conduction-band bottom, at a charge of 0. Methods can differ by half an eV or more on such a carrier, even on one structure.", "HSE06 often makes so wide a gap too narrow, by a few tenths of an eV or, in the widest, by over 2 eV, so levels may lie further from one edge or both than is given, and one just inside the true gap may be missed."]}, "run_times": {"this_property": ["Our DFT code, r²SCAN single point (16 atoms, 48 k-points): 9 s on 4 vCPUs (AMD EPYC).", "Our DFT code, HSE06 single point (16 atoms, 30 k-points): 32 s on 16 vCPUs (AMD EPYC).", "Our DFT code, r²SCAN single point with band energies (16 atoms, 120 k-points, bands at 4 k-points): 16 s on 4 vCPUs (AMD EPYC).", "Our DFT code, r²SCAN DFPT Γ-point phonons, permittivity and Born charges with their ground state (16 atoms, 48 k-points, further k-points of its own for the field's response): 23 s on 16 vCPUs (AMD EPYC).", "pydefect, finite-size charge corrections, 18 runs: 2 to 4 s each on 4 vCPUs, summing to 44 s.", "Its runs, timed or not, include those on the perfect crystal, and the semilocal search for the defect's structures."]}}